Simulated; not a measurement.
{"formula": "MgZnSe2", "space_group": "I-42d", "property": "Seebeck coefficient against doping and temperature", "of": {"carriers": "holes"}, "method": {"name": "Boltzmann equation at a constant relaxation time, on HSE06's bands with spin–orbit coupling, as our own script fitted them to its levels and r²SCAN's", "program": "The DFT code and BoltzTraP2 26.3.1"}, "notes": ["BoltzTraP2 interpolated the bands from 107 k-points that symmetry leaves distinct, and misses further points near the edges by about 1 meV.", "Each mass is that of one parabolic band with as many holes and the same conductivity or Seebeck coefficient.", "The values without an axis are for grains of all orientations side by side.", "While one sign of carrier conducts, the coefficient depends on how the relaxation time changes with energy, and not on its length. The second set of values has scattering in proportion to the density of states, which in doped crystals missed measurements by more, nearly always falling short, and sometimes had the wrong sign.", "Doping only moves the Fermi level in the static crystal's bands, which is crude at 10²¹ per cm³. Phonon drag and polarons are left out, and whether the crystal can be so doped or so heated isn't calculated.", "The remaining notes are on the crystal's structure and ground state.", "The gap in r²SCAN+rVV10 is typically 20 to 30% too narrow, by our tests."], "caution": "Some of these results are doubtful; see the notes after them.", "structure": {"cell": {"a": 5.8, "c": 11.514}, "sites": [["Mg", "4a", 0, 0, 0], ["Zn", "4b", 0, 0, 0.5], ["Se", "8d", 0.2657, 0.25, 0.125]], "relaxed_in": "r²SCAN+rVV10", "starting_structure": "a calculated one from the Alexandria database"}, "values": {"net_doping_per_cm3": [1e+18, 1e+19, 1e+20, 1e+21], "seebeck_coefficient_microvolt_per_K": {"300 K": [541, 345, 164, 54], "600 K": [644, 446, 255, 104], "900 K": [707, 510, 315, 146]}, "seebeck_coefficient_with_scattering_by_density_of_states_microvolt_per_K": {"300 K": [477, 283, 113, 23], "600 K": [576, 378, 190, 52], "900 K": [634, 436, 243, 81]}, "seebeck_coefficient_by_axis_microvolt_per_K": {"a": {"300 K": [541, 344, 163, 54], "600 K": [643, 445, 254, 103], "900 K": [706, 508, 314, 144]}, "c": {"300 K": [542, 346, 165, 54], "600 K": [644, 447, 256, 106], "900 K": [710, 512, 318, 150]}}, "conductivity_over_relaxation_time_1e18_per_ohm_m_s": {"300 K": [0.03, 0.3, 2.9, 25], "600 K": [0.028, 0.28, 2.7, 24], "900 K": [0.026, 0.26, 2.5, 23]}, "conductivity_over_relaxation_time_by_axis_1e18_per_ohm_m_s": {"a": {"300 K": [0.03, 0.3, 2.9, 25], "600 K": [0.028, 0.27, 2.7, 24], "900 K": [0.025, 0.25, 2.5, 23]}, "c": {"300 K": [0.031, 0.31, 3.0, 26], "600 K": [0.029, 0.29, 2.8, 25], "900 K": [0.027, 0.27, 2.6, 24]}}, "fermi_level_below_the_valence_band_top_eV": {"300 K": [-0.09, -0.03, 0.04, 0.22], "600 K": [-0.25, -0.13, 0.0, 0.2], "900 K": [-0.43, -0.25, -0.07, 0.17]}, "conductivity_mass_in_electron_masses": {"300 K": [0.93, 0.93, 0.96, 1.1], "600 K": [1.0, 1.0, 1.0, 1.2], "900 K": [1.1, 1.1, 1.1, 1.2]}, "seebeck_mass_in_electron_masses": {"300 K": [1.4, 1.5, 1.5, 1.8], "600 K": [1.6, 1.6, 1.6, 1.9], "900 K": [1.7, 1.8, 1.8, 2.0]}, "highest_power_factor_over_relaxation_time_1e10_W_per_m_K2_s": {"300 K": 8.2, "600 K": 26, "900 K": 50}, "doping_at_that_power_factor_per_cm3": {"300 K": 2e+20, "600 K": 1e+21, "900 K": 1e+21}, "seebeck_coefficient_at_that_power_factor_microvolt_per_K": {"300 K": 114, "600 K": 106, "900 K": 146}, "gap_of_these_bands_eV": 2.94}, "ground_state": {"method": "r²SCAN+rVV10", "program": "dft", "energy_above_hull_meV_per_atom": 25, "magnetic_order": "none"}, "notes_on_the_results": {"notes": ["The bands are r²SCAN's, corrected by a fit to HSE06's own levels at 46 k-points. Near the edges the fit misses a point that is left out of it by about 1 meV, on average.", "The bands have a gap of 2.94 eV, against a gap of 2.52 eV in r²SCAN with spin–orbit coupling.", "Within 0.3 eV of their top, the valence bands have maxima at Γ (one valley, shared by 2 bands).", "The highest power factor is sought among the dopings of 10¹⁷ to 10²¹ per cm³ that give the coefficient the carriers' own sign, and leave the Fermi level within 0.5 eV of the gap. At 900 K it is still rising at one of those limits."], "on_the_method": {"known_error": "In our only tests with gaps over 1 eV in r²SCAN, on three oxides and TiCoSb, whose gaps reach 2.2 eV, it fell short of all 14 measured coefficients, typically by a third."}}, "run_times": {"this_property": ["r²SCAN single point, 2 runs (8 atoms): 7 s (75 k-points) and 12 s (200 k-points) on 4 vCPUs (AMD EPYC).", "r²SCAN single point with band energies, 2 runs (8 atoms, 75 k-points): 9 s (bands at 3 k-points) and 16 s (bands at 49 k-points) on 4 vCPUs (AMD EPYC).", "r²SCAN+SOC single point with band energies, 3 runs (8 atoms, 75 k-points): from 11 s (bands at 23 k-points) to 28 s (bands at 82 k-points) on 16 vCPUs (AMD EPYC), summing to 52 s.", "r²SCAN+SOC single point with band energies, 2 runs (8 atoms, 75 k-points): 16 s (bands at 3 k-points) and 23 s (bands at 5 k-points) on 4 vCPUs (AMD EPYC).", "Gaussian-process model of a hybrid's correction to the bands, 3 runs: 1 s each on 4 vCPUs (Intel Xeon), summing to 3 s.", "HSE06+SOC single point with band energies, 2 runs (8 atoms, 16 k-points, light settings): 3.0 min (bands at 18 k-points) and 3.1 min (bands at 23 k-points) on 16 vCPUs (AMD EPYC).", "BoltzTraP2, band interpolation and Boltzmann transport (8 atoms, 16 bands, 107 irreducible k-points): 9 s on 4 vCPUs (Intel Xeon).", "BoltzTraP2, band interpolation and search for valleys (8 atoms, 16 bands, 107 irreducible k-points): 7 s on 4 vCPUs (Intel Xeon).", "Together these used 2.0 vCPU-hours."]}}